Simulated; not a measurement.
{"formula": "HfZrPd2Ag2In2", "space_group": "P-4m2", "property": "orbital make-up of the electronic states", "method": {"name": "r²SCAN, with Löwdin's projections of the states", "program": "our DFT code", "known_error": "In our tests on 61 crystals, our DFT code and VASP agreed within 0.05 eV on a centre and 1 point on a share nine times in ten, but another choice of orbitals often changes a share by 10 to 60% of itself, and typically moves a centre by 0.1 eV, or by 0.3 for an early metal's d and 0.7 for a metal's p."}, "notes": ["Our DFT code projects the states on free atoms' orbitals, made orthogonal by Löwdin's method, and our own script averages over energy, so counts and shares are approximate.", "A shell's centre is the mean energy of the middle 80% of its filled states, over all its element's atoms, and its marks are the means around their 10% and 90% points. Its count includes its share of the bonds, so a formally empty shell has one too.", "Energies are from the Fermi level, and states are counted down to −12 eV, or −17 for Hf 5d, Zr 4d, In 5s and In 5p. A shell may have gaps between its marks, so its centre is a mean and needn't be a level. Weight in a distant band can pull a mark far out, and the centre too.", "Densities of states are of both spins, and are converged to about 5%, except beside narrow peaks and in dips. Those at the Fermi level are averaged over about 0.1 eV, so beside a steep edge they take in its tail.", "The rest of the states lies in shells that aren't named, such as most elements' outer s, or in no orbital, as between the atoms. Most metals' empty p shells aren't projected on, so their neighbours' counts and shares take in part of that weight.", "These states are calculated without spin–orbit coupling, which would split Hf 5d and In 5p."], "values": {"filled_shells": {"Hf 5d": {"electrons_per_atom": 3.0, "centre_eV": -2.55, "lower_mark_eV": -6.2, "upper_mark_eV": -0.3}, "Zr 4d": {"electrons_per_atom": 3.0, "centre_eV": -2.24, "lower_mark_eV": -5.9, "upper_mark_eV": -0.3}, "Pd 4d": {"electrons_per_atom": 9.3, "centre_eV": -3.41, "lower_mark_eV": -4.6, "upper_mark_eV": -2.1}, "Ag 4d": {"electrons_per_atom": 9.7, "centre_eV": -5.65, "lower_mark_eV": -6.2, "upper_mark_eV": -4.3}, "In 5s": {"electrons_per_atom": 1.1, "centre_eV": -6.47, "lower_mark_eV": -8.2, "upper_mark_eV": -2.2}, "In 5p": {"electrons_per_atom": 2.6, "centre_eV": -2.98, "lower_mark_eV": -6.1, "upper_mark_eV": -0.6}}, "states_at_the_fermi_level_per_eV_per_atom": 0.36, "mean_states_per_eV_per_atom_in_ranges_from_the_fermi_level": {"−1.5 to 0 eV": 0.56, "−0.3 to 0 eV": 0.49, "0 to 0.3 eV": 0.28, "0 to 1.5 eV": 0.35}, "shares_at_the_fermi_level_percent": {"Zr 4d": 30, "Hf 5d": 27, "In 5p": 17, "Pd 4d": 11, "Ag 4d": 5, "In 5s": 1, "the rest": 8}, "states_at_the_fermi_level_per_eV_per_atom_of_its_element": {"Hf 5d": 0.79, "Zr 4d": 0.88, "Pd 4d": 0.16, "Ag 4d": 0.075, "In 5s": 0.015, "In 5p": 0.24}}, "structure": {"cell": {"a": 4.671, "c": 6.719}, "sites": [["Hf", "1a", 0, 0, 0], ["Zr", "1c", 0.5, 0.5, 0.5], ["Pd", "2g", 0, 0.5, 0.2442], ["Ag", "2g", 0, 0.5, 0.7532], ["In", "1b", 0.5, 0.5, 0], ["In", "1d", 0, 0, 0.5]], "relaxed_in": "r²SCAN", "starting_structure": "a calculated one from the Open Quantum Materials Database"}, "ground_state": {"method": "r²SCAN", "program": "our DFT code", "energy_above_hull_meV_per_atom": 45, "magnetic_order": "none"}, "notes_on_the_results": {"notes": ["Within 1.5 eV of the Fermi level the density of states, per eV and atom and averaged over about 0.1 eV, is highest (0.78) at the upper end of that range. Within 1.5 eV of the Fermi level it is lowest (0.21) at +0.40 eV."]}, "run_times": {"this_property": ["Our DFT code, r²SCAN single point with density of states (8 atoms, 384 k-points, 1,960-point k-mesh for the density of states): 27 s on 16 vCPUs (AMD EPYC)."]}}